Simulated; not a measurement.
{"formula": "LaCo3Ni2", "space_group": "P6/mmm", "property": "plasma frequency and Fermi velocity", "method": {"name": "r²SCAN", "program": "The DFT code and BoltzTraP2 26.3.1", "known_error": "In our tests on 28 metals, its plasma frequencies missed the measured ones by 13% in the median and were mostly too high, most of all in the magnets Fe and FeSn, at 1.7 and 2.6 times the measured."}, "notes": ["BoltzTraP2 interpolated the bands from 216 irreducible k-points. The sums over the Fermi surface are at 300 K, without spin–orbit coupling. The plasma frequency is Drude's, unscreened. All electrons are taken to have one mean free path λ, which isn't calculated. Correlations that make electrons heavier are left out.", "These are the figures of the magnetic order that is given, and can change much with that order.", "The remaining notes are on the crystal's structure and ground state.", "r²SCAN puts the magnetic metals Cr, Fe and Co too low in energy beside many of their compounds, so one that has been made can seem unstable, most of all where that element is among its competing phases.", "r²SCAN can give a metal moments that are too large, or that the real one lacks, and can choose the wrong order."], "caution": "The crystal's structure or ground state is in some doubt; see the notes after the results.", "structure": {"cell": {"a": 4.908, "c": 4.111}, "sites": [["La", "1a", 0, 0, 0], ["Co", "3g", 0.5, 0, 0.5], ["Ni", "2c", "1/3", "2/3", 0]], "relaxed_in": "r²SCAN", "starting_structure": "a calculated one from the Alexandria database"}, "values": {"plasma_frequency_eV": 4.29, "rms_fermi_velocity_1e5_m_per_s": 3.33, "resistivity_times_mean_free_path_1e-16_ohm_m2": 10.6, "spin_polarisation_of_current_percent": 20}, "ground_state": {"method": "r²SCAN", "program": "dft", "energy_above_hull_meV_per_atom": 101, "magnetic_order": "ferromagnetic", "kind_of_order_is_decided_in_this_method": false}, "notes_on_the_results": {"notes": ["The resistivity times λ is 10.3 × 10⁻¹⁶ Ω m² in the ab plane and 11.3 along c, with a harmonic mean of 10.6.", "The mean plasma frequency is 3.32 eV for the majority spin and 2.71 eV for the minority spin, which add in squares. In these sums the two spins have 0.16 and 0.75 states per eV and atom, with root-mean-square velocities of 6.16 and 2.31 × 10⁵ m/s. With one relaxation time, the current's spin polarisation is 20%, in favour of the majority spin.", "The remaining notes are on the crystal's structure and ground state.", "The magnetic order is undecided, since the lowest states are too close to rank with confidence."]}, "run_times": {"this_property": ["r²SCAN single point with band energies (6 atoms, 1,200 k-points, bands at 84 k-points, spin-polarised): 39 s on 4 vCPUs (Intel Xeon).", "r²SCAN single point with band energies, 2 runs (6 atoms, 1,200 k-points, spin-polarised): 19 s (bands at 216 k-points) and 19 s (bands at 320 k-points) on 16 vCPUs (Intel Xeon).", "BoltzTraP2, band interpolation and Boltzmann transport, 2 runs (6 atoms): 10 s (13 bands, 84 irreducible k-points) and 11 s (14 bands, 216 irreducible k-points) on 4 vCPUs (AMD EPYC).", "Together these used 14 vCPU-minutes."]}}